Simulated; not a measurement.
{"formula": "LaRh2ZnSi", "space_group": "P4/nmm", "property": "surface energy and work function", "of": {"face": "(1 0 0)", "termination": "LaRh2ZnSi, with LaRh2ZnSi at 2.06 Å beneath it as cut"}, "method": {"name": "r²SCAN on a slab", "program": "dft", "known_error": "In our r²SCAN tests, work functions were 0.2 eV too low on average and up to 0.7 (37 faces of 16 crystals), and five elements' mean surface energies within 21% of measurement; compounds' are untested."}, "notes": ["The surface stress is rough: in our test on one face of a metal, it went from 0.8 to 1.9 N/m with the mesh and the thickness.", "The cut breaks 13.8 La–Rh (3.07 to 3.38 Å), 9.2 La–Si (3.24 Å), 4.6 La–Zn (3.32 Å), 4.6 Rh–Rh (2.91 Å), 4.6 Rh–Si (2.40 Å), 4.6 Rh–Zn (2.61 Å) and 4.6 Zn–Zn (2.91 Å) bonds per nm², for the two new faces together.", "The slab is bare and stoichiometric. A learned potential (PET-OMat) chose its cut and starting positions, from which r²SCAN relaxed it. A reconstruction may have been missed, and no other thickness was tried."], "structure": {"origin_choice": 2, "cell": {"a": 4.115, "c": 10.559}, "sites": [["La", "2c", 0.25, 0.25, 0.2534], ["Rh", "2a", 0.75, 0.25, 0], ["Rh", "2c", 0.25, 0.25, 0.6528], ["Zn", "2b", 0.75, 0.25, 0.5], ["Si", "2c", 0.25, 0.25, 0.8826]], "relaxed_in": "r²SCAN", "starting_structure": "a guess, made by putting other elements into another crystal's structure, and relaxing or resizing it with learned potentials", "slab": {"atoms": 30, "thickness_A": 12.3, "surface_cell": {"a": 4.12, "b": 10.56, "gamma": 90.0}}}, "values": {"surface_energy_J_per_m2": 1.5, "work_function_eV": 3.73, "tensile_surface_stress_averaged_over_directions_N_per_m": 1.4, "outer_atoms_move_out_from_slab_middle_A": {"La": -0.08, "Rh": {"least": -0.2, "greatest": -0.02}, "Zn": -0.03, "Si": 0.08}}, "ground_state": {"method": "r²SCAN", "program": "dft", "energy_above_hull_meV_per_atom": 0, "magnetic_order": "none"}, "run_times": {"this_property": ["The learned potential PET-OMat, first guess at the structure, which DFT may not use (10 atoms): 8 s on 4 vCPUs (AMD EPYC).", "The learned potential PET-OMat, screening and relaxations of candidate slabs, 3 runs (at most 112 atoms): from 31 s (1 face) to 3.2 min (13 faces) on 16 vCPUs, summing to 4.5 min.", "r²SCAN relaxation in a fixed cell, 4 runs (cell with vacuum): from 7 s (10 atoms, 81 k-points, 5 steps) to 87 s (30 atoms, 36 k-points, 5 steps) on 16 vCPUs, summing to 2.7 min.", "r²SCAN single point (10 atoms, 196 k-points, cell with vacuum): 29 s on 4 vCPUs (Intel Xeon).", "r²SCAN single point, 6 runs: from 10 s (10 atoms, 1,372 k-points) to 65 s (30 atoms, 84 k-points, cell with vacuum) on 16 vCPUs, summing to 3.6 min.", "Together these used 2.9 vCPU-hours.", "These runs were for 4 cuts of its faces together."]}}